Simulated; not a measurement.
{"formula": "Sc2Zn3In3", "space_group": "P-6m2", "property": "optical response and colour of a metal", "method": {"name": "r²SCAN", "program": "dft", "known_error": "In our tests on 21 metals, its reflectance near 633 nm missed the measured one by 4 percentage points in the median, but by 19 to 28 in copper, TiN and AuAl₂, and in an earlier test by 38 in VN."}, "notes": ["The spectrum is that of independent particles, without local fields or spin–orbit coupling. The free electrons' damping isn't calculated, but taken as 0.1 eV. The transitions between bands are smeared by 0.1 eV, and their lifetimes, which would smooth peaks and dips, are left out.", "A reflectance is a flat surface's at normal incidence, and the colour is that of its mirror reflection in daylight. They and ε are means over polarisations. The film is free-standing and has that mean ε, and the sunlight is AM1.5G. The sphere is far smaller than the wavelength, and a value for a range is a mean over photon energy. The dip is the lowest clear local minimum from 390 to 750 nm, and its place is only rough.", "The lowest plasmon is taken as the first energy at which ε₁ rises through zero with an ε₂ under 2, or under 5 if that zero is sharp. The strongest peak of energy loss can lie far higher. Over 8 eV ε₁ often grazes zero, so the plasmon can be many eV wide, and another zero could have counted. Its energy hasn't been tested against measurement."], "values": {"unscreened_plasma_energy_of_free_electrons_eV": 4.49, "least_unscreened_plasma_energy_over_polarisations_eV": 4.24, "polarisation_of_plasmon_and_onset": "none, as they are those of the mean ε", "lowest_plasmon_eV": 12.76, "interband_onset_eV": null, "reflectance_percent": {"450 nm": 52, "550 nm": 59, "633 nm": 63, "650 nm": 63}, "permittivity_at_633_nm": {"ε1": -5.7, "ε2": 23}, "dip_in_reflectance": {"wavelength_nm": 430, "reflectance_percent": 50}, "interband_ε2": {"0.5 eV": 63, "0.75 eV": 43, "1 eV": 31, "1.25 eV": 34, "1.5 eV": 33, "2 eV": 22, "3 eV": 17, "5 eV": 8.3}, "plasmonic_quality_−ε1/ε2_at_633_nm": 0.25, "colour_CIELAB": {"L*": 82, "a*": 0, "b*": 6, "C*": 6}, "sunlight_absorbed_by_an_opaque_piece_percent": 38, "daylight_through_a_10_nm_film_percent": 22, "width_of_hyperbolic_range_eV": 0.0, "absorption_of_a_small_sphere_in_water_um2_per_um3": {"400 to 700 nm": 15, "700 to 1350 nm": 4.3}, "mean_interband_ε2_from_800_to_2500_nm": 38}, "structure": {"cell": {"a": 6.242, "c": 4.622}, "sites": [["Sc", "1a", 0, 0, 0], ["Sc", "1d", "1/3", "2/3", 0.5], ["Zn", "3j", 0.4901, 0.5099, 0], ["In", "3k", 0.8275, 0.1725, 0.5]], "relaxed_in": "r²SCAN", "starting_structure": "a calculated one from the Open Quantum Materials Database"}, "ground_state": {"method": "r²SCAN", "program": "dft", "energy_above_hull_meV_per_atom": 92, "magnetic_order": "none"}, "notes_on_the_results": {"notes": ["The free electrons' plasma energy is 4.49 eV (4.6 across c and 4.2 along c). With the transitions between bands, the lowest plasmon lies at 12.76 eV, where the mean ε₁ rises through zero and ε₂, with the free electrons' part, is 0.26.", "The mean ε₂ of the transitions between bands is already over 1 at 0.3 eV, the lowest energy that is looked at, so no onset is given. A clear window, in which it stays under 1 just above the plasmon, is looked for only where the plasmon lies under 5 eV.", "At 633 nm, by axis, ε is −13 + 22i across c and 8.5 + 23i along c. Depending on the polarisation, it reflects 68% across c and 52% along c, a contrast of 16 points.", "The absorption of a small sphere of it in water has no strong, clear peak between 0.5 and 5 eV, but rises to 49 μm² per μm³ by 5 eV. The sphere's plasmon needs ε₁ near −3.5 and a small ε₂.", "From 1.06 eV to 2.93 eV, ε₁ is negative for one polarisation and positive for another, and that is the widest of several such stretches. But to count as hyperbolic it has to be larger in size than ε₂ in both, and no such range is 0.05 eV wide. Within that stretch it comes nearest at 2.00 eV, where ε is −12 + 21i across c and 9.0 + 24i along c."]}, "run_times": {"this_property": ["r²SCAN single point with independent-particle optics (8 atoms, 490 k-points, 106 bands, k·p interpolation between the k-points): 2.3 min on 4 vCPUs (Intel Xeon)."]}}